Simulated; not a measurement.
{"material": "amorphous SiO₂/largely crystalline HfO₂ with an oxide layer of 75% Ho and 25% Ge", "family": "dipole layers between amorphous silica and largely crystalline hafnia", "design": {"dopant": "Ho", "codopant": "Ge", "share": 25}, "added_cations_1e14_per_cm2": {"Ge": 1.81, "Ho": 5.44}, "method": "Learned potentials made this structure. NEP89 quenched the two films, and PET-MAD relaxed them, and then, with every mass set to 25 u, melted the middle of the stack at 5000 K, held it at 3200 K for 4.5 ps, cooled it to 1400 K in 9 ps and then to 100 K, and relaxed it. r²SCAN in our DFT code at 500 eV (PAW, Γ point, dipole correction) then relaxed it for up to 12 steps, towards 0.12 eV/Å. Atoms tagged 0 stayed where the potentials put them, and those tagged 2 moved as one body. The undoped stacks' and crystalline oxides' values were calculated beforehand in our DFT code, with the same PAW files. A threshold shift is the vacuum step of a blank, which is the same stack with a layer of HfO₂, less this stack's. The learned potential is poor for open 4f shells, so it melted Y in place of Ho, and only the DFT relaxation tells the two apart. There Ho is trivalent, with its 4f electrons held in the core, so their levels are left out of the gap.", "check_against_measurements": "This method missed its check: for six elements, differences between mean shifts were 0.32 V off, where 0.25 was allowed and predicting no change gives 0.44. That supports a large change's direction, and not its size. The other quantities are unchecked. No measured shift was compared for Ge. No measured shift was compared for Ho.", "limits": "There is no silicon channel, gate metal or fixed charge, and the layer was put at the interface by hand. The potentials have no explicit long-range electrostatics. PET-MAD's energies favour large dipoles more than r²SCAN's do, so it probably exaggerates differences between layers. The slab's free faces can set its gap. The melt's height is fixed by an assumed volume for each oxide, which the added thickness mostly repeats.", "note": "This is one small glass. Its step scatters from glass to glass by 0.6 to 1.2 V, depending on the layer, so only the mean of many is a prediction. A state's shares are as our DFT code divides it among the atoms, and another division would give other shares.", "caution": "Some of these results are doubtful; see the notes after them.", "zero_of_the_shifts": "The blank only adds HfO₂ to HfO₂, which should shift nothing, yet its vacuum step lies 0.26 ± 0.05 V from that of the stack with no layer, for an unknown cause. So the zero of these shifts is unsure by about that much, and those from the blank were mostly more negative than the measured ones.", "threshold_shift_of_all_cells_V": {"mean": -0.332, "standard_error": 0.077, "cells": 127, "mean_from_the_stack_with_no_layer": -0.067}, "r2SCAN": {"vacuum_step_hafnia_less_silica_eV": -1.478, "slab_gap_eV": 4.39, "highest_filled_state_shares": {"O": 0.95, "Si": 0.03, "Hf": 0.01, "Ho": 0.01, "Ge": 0.0}, "lowest_empty_state_shares": {"O": 0.58, "Si": 0.03, "Hf": 0.21, "Ho": 0.08, "Ge": 0.1}, "threshold_shift_V": 0.593, "largest_force_left_eV_per_angstrom": 0.612, "dopants": {"Ge": {"effective_coordination_number": 4.33, "oxygen_bond_angstrom": 1.794, "share_of_its_oxygens_on_Si": 0.56, "share_of_its_oxygens_on_Hf": 0.56}, "Ho": {"effective_coordination_number": 5.6, "oxygen_bond_angstrom": 2.271, "share_of_its_oxygens_on_Si": 0.32, "share_of_its_oxygens_on_Hf": 0.86}}, "Si_O_Si_bridges": 40, "oxygens_on_one_Si": 16, "O_O_bonds": 0}, "structure_from_the_learned_potentials": {"cell_angstrom": [10.5, 10.5, 29.0], "elements": "O Si O O O O Si O O O Si O O Si O O Si Si Si O O Si O O O Si Si O Si O O O Si O O Si Si O O Si O Si O Si O O O O Si Si O O Si O O Si O O Si O O O O O O O Si O O O Si O O O Hf O O O O O Hf O O Hf O O Hf O O O Hf O O O Hf O O O Hf O Hf O O O O O O O O O O O Hf O O Hf Hf Hf O O Hf O O Hf Hf Hf Hf Hf Hf Hf O O O Hf Hf Hf O O O O O O Hf O O O Ho O Ho O O O O Ho Ho O Ge Ge Ho O O O Ho O O", "tags": "010010001011001101110100101100110100100110001000000100100001011101101111112212221112112212212112212111222112122222112122222121222111111121111212111111111111111111111", "positions_angstrom": [[7.891, 5.193, 6.298], [9.28, 3.045, 9.603], [6.822, 0.282, 8.028], [1.609, 0.13, 7.979], [9.99, 3.695, 10.862], [0.536, 1.276, 5.857], [8.693, 3.921, 6.962], [8.406, 7.182, 8.0], [0.709, 1.908, 12.739], [0.491, 7.145, 7.892], [8.682, 6.456, 11.566], [7.929, 2.131, 9.763], [2.058, 3.404, 5.348], [9.74, 7.282, 8.938], [9.53, 6.266, 10.191], [7.509, 10.419, 14.239], [4.563, 2.6, 8.237], [4.062, 8.716, 10.964], [2.037, 7.421, 16.457], [8.452, 8.02, 11.815], [5.439, 8.671, 7.731], [8.614, 9.244, 10.714], [3.94, 5.146, 5.21], [1.858, 6.798, 5.619], [2.784, 5.25, 9.732], [4.308, 0.776, 5.908], [3.421, 4.078, 10.629], [1.846, 1.24, 10.262], [6.03, 9.64, 8.882], [7.02, 7.79, 5.825], [5.091, 7.685, 11.767], [4.466, 4.029, 16.474], [7.302, 1.797, 8.294], [9.773, 8.757, 9.642], [4.41, 7.724, 5.464], [0.564, 7.515, 6.296], [6.086, 10.467, 14.917], [9.622, 7.086, 5.668], [4.414, 2.258, 5.16], [2.007, 1.833, 11.763], [10.161, 1.801, 9.009], [1.221, 1.483, 8.781], [6.127, 2.892, 8.335], [3.434, 6.524, 5.946], [2.245, 3.44, 11.526], [3.928, 3.719, 7.282], [5.436, 10.142, 5.551], [4.317, 1.161, 7.5], [8.194, 6.815, 6.419], [3.628, 3.622, 5.693], [8.135, 2.38, 7.01], [4.823, 6.376, 17.837], [0.884, 2.815, 6.278], [3.536, 6.479, 7.555], [7.217, 9.131, 9.863], [1.424, 10.497, 6.357], [8.848, 4.271, 8.523], [2.868, 0.084, 5.62], [5.616, 8.594, 6.115], [7.187, 5.677, 11.684], [0.703, 9.109, 6.038], [4.797, 9.908, 14.056], [8.971, 0.056, 11.519], [4.823, 9.829, 10.007], [10.112, 3.799, 6.189], [3.991, 2.85, 9.733], [3.669, 6.472, 9.123], [1.507, 2.741, 7.794], [5.24, 6.142, 9.503], [3.133, 9.291, 12.171], [3.356, 10.373, 13.408], [3.201, 7.811, 9.912], [5.72, 1.45, 15.377], [1.678, 9.067, 19.122], [10.064, 0.588, 22.311], [8.316, 9.972, 22.024], [7.599, 3.521, 16.166], [6.564, 9.65, 23.836], [8.315, 7.248, 21.832], [8.312, 1.998, 21.825], [1.176, 7.252, 19.749], [9.427, 2.996, 18.679], [10.186, 1.927, 15.608], [4.813, 8.502, 23.413], [10.197, 5.842, 20.233], [8.018, 0.386, 18.115], [1.313, 8.504, 23.417], [1.312, 4.725, 22.027], [2.827, 2.84, 14.882], [4.813, 9.973, 22.022], [8.313, 3.249, 23.411], [5.287, 5.455, 14.287], [8.314, 4.723, 22.024], [1.232, 3.457, 17.288], [5.85, 2.732, 16.846], [3.065, 1.957, 23.78], [3.068, 7.208, 23.789], [9.995, 0.818, 20.071], [6.564, 5.837, 22.316], [3.273, 3.389, 19.471], [8.122, 1.775, 19.645], [4.537, 1.207, 17.869], [4.811, 4.724, 22.025], [6.56, 7.209, 23.784], [6.562, 1.957, 23.778], [9.799, 8.213, 19.459], [7.009, 8.073, 18.683], [4.81, 7.249, 21.829], [2.25, 0.072, 14.584], [4.811, 1.998, 21.824], [10.06, 1.956, 23.783], [1.313, 9.974, 22.024], [3.063, 0.588, 22.31], [1.31, 7.251, 21.834], [4.594, 9.024, 19.284], [8.453, 6.715, 19.566], [8.315, 8.501, 23.415], [3.385, 4.665, 14.478], [3.062, 9.65, 23.837], [1.31, 2.001, 21.827], [4.812, 3.249, 23.41], [10.065, 9.648, 23.84], [10.061, 7.206, 23.793], [3.284, 10.047, 18.313], [10.063, 5.839, 22.318], [1.639, 1.634, 15.787], [1.312, 3.251, 23.413], [6.565, 0.586, 22.309], [3.062, 5.839, 22.317], [9.649, 3.589, 16.755], [3.094, 6.306, 20.058], [0.641, 7.785, 15.77], [6.444, 2.908, 18.82], [0.08, 4.041, 12.728], [5.022, 7.18, 19.633], [4.753, 2.014, 19.736], [6.562, 4.397, 23.838], [6.625, 6.021, 20.213], [2.996, 6.267, 15.726], [8.867, 3.178, 13.41], [3.074, 0.787, 20.086], [10.063, 4.396, 23.84], [9.311, 6.889, 16.146], [3.061, 4.397, 23.84], [3.32, 1.249, 12.51], [1.694, 4.96, 13.535], [9.137, 1.041, 13.403], [3.09, 8.627, 16.747], [3.09, 4.91, 17.949], [9.72, 5.058, 15.375], [6.098, 9.391, 16.274], [6.441, 0.819, 20.279], [8.951, 5.88, 17.802], [7.596, 4.828, 14.234], [5.293, 7.077, 15.848], [7.478, 6.772, 15.365], [7.372, 9.343, 17.536], [5.554, 6.089, 11.23], [1.273, 2.318, 19.432], [9.394, 5.739, 12.809], [1.577, 6.596, 17.833], [8.907, 8.845, 16.833], [10.278, 9.955, 18.318], [1.564, 0.768, 17.654], [4.497, 4.723, 11.712]]}, "structure_after_r2SCAN": {"cell_angstrom": [10.5, 10.5, 29.0], "elements": "O Si O O O O Si O O O Si O O Si O O Si Si Si O O Si O O O Si Si O Si O O O Si O O Si Si O O Si O Si O Si O O O O Si Si O O Si O O Si O O Si O O O O O O O Si O O O Si O O O Hf O O O O O Hf O O Hf O O Hf O O O Hf O O O Hf O O O Hf O Hf O O O O O O O O O O O Hf O O Hf Hf Hf O O Hf O O Hf Hf Hf Hf Hf Hf Hf O O O Hf Hf Hf O O O O O O Hf O O O Ho O Ho O O O O Ho Ho O Ge Ge Ho O O O Ho O O", "tags": "010010001011001101110100101100110100100110001000000100100001011101101111112212221112112212212112212111222112122222112122222121222111111121111212111111111111111111111", "positions_angstrom": [[7.891, 5.193, 6.298], [9.28, 3.064, 9.619], [6.822, 0.282, 8.028], [1.609, 0.13, 7.979], [10.005, 3.72, 10.872], [0.536, 1.276, 5.857], [8.693, 3.921, 6.962], [8.406, 7.182, 8.0], [0.79, 1.748, 12.764], [0.491, 7.145, 7.892], [8.674, 6.464, 11.504], [7.926, 2.15, 9.76], [2.058, 3.404, 5.348], [9.74, 7.282, 8.938], [9.596, 6.261, 10.188], [7.863, 9.901, 13.862], [4.563, 2.6, 8.237], [4.042, 8.704, 10.875], [2.3, 7.196, 15.824], [8.464, 8.023, 11.763], [5.439, 8.671, 7.731], [8.618, 9.249, 10.662], [3.94, 5.146, 5.21], [1.858, 6.798, 5.619], [2.652, 5.212, 9.634], [4.308, 0.776, 5.908], [3.272, 4.025, 10.489], [1.845, 1.172, 10.243], [6.03, 9.64, 8.882], [7.02, 7.79, 5.825], [5.079, 7.743, 11.721], [4.829, 3.762, 15.733], [7.302, 1.797, 8.294], [9.771, 8.762, 9.599], [4.41, 7.724, 5.464], [0.564, 7.515, 6.296], [6.438, 10.208, 14.437], [9.622, 7.086, 5.668], [4.414, 2.258, 5.16], [2.04, 1.743, 11.729], [10.172, 1.826, 9.033], [1.221, 1.483, 8.781], [6.127, 2.892, 8.335], [3.434, 6.524, 5.946], [2.171, 3.366, 11.487], [3.928, 3.719, 7.282], [5.436, 10.142, 5.551], [4.317, 1.161, 7.5], [8.194, 6.815, 6.419], [3.628, 3.622, 5.693], [8.135, 2.38, 7.01], [5.077, 6.099, 17.168], [0.884, 2.815, 6.278], [3.536, 6.479, 7.555], [7.202, 9.118, 9.858], [1.424, 10.497, 6.357], [8.848, 4.271, 8.523], [2.868, 0.084, 5.62], [5.616, 8.594, 6.115], [7.228, 5.626, 11.503], [0.703, 9.109, 6.038], [5.061, 9.864, 13.638], [9.017, 0.098, 11.362], [4.801, 9.846, 9.965], [10.112, 3.799, 6.189], [3.907, 2.79, 9.69], [3.648, 6.42, 9.132], [1.507, 2.741, 7.794], [5.136, 6.028, 9.684], [3.089, 9.301, 12.053], [3.561, 10.364, 13.209], [3.17, 7.787, 9.86], [6.384, 1.276, 14.764], [1.973, 8.744, 18.382], [10.373, 0.218, 21.63], [8.626, 9.602, 21.344], [7.836, 3.498, 15.764], [6.874, 9.28, 23.155], [8.624, 6.878, 21.151], [8.621, 1.629, 21.144], [1.482, 6.943, 19.069], [9.667, 2.822, 18.293], [10.205, 1.77, 15.354], [5.122, 8.132, 22.732], [10.499, 5.525, 19.54], [8.369, 0.062, 17.459], [1.622, 8.134, 22.736], [1.622, 4.356, 21.346], [2.475, 3.211, 14.36], [5.122, 9.603, 21.341], [8.622, 2.88, 22.73], [5.392, 5.682, 13.426], [8.623, 4.353, 21.344], [1.46, 3.246, 16.89], [6.148, 2.496, 16.291], [3.374, 1.587, 23.1], [3.377, 6.838, 23.108], [10.31, 0.466, 19.397], [6.873, 5.467, 21.635], [3.617, 3.08, 18.757], [8.435, 1.412, 19.023], [4.844, 0.94, 17.18], [5.12, 4.355, 21.345], [6.869, 6.839, 23.103], [6.872, 1.588, 23.098], [10.101, 7.918, 18.822], [7.301, 7.779, 18.087], [5.119, 6.88, 21.148], [2.616, 0.106, 14.485], [5.12, 1.629, 21.144], [10.369, 1.586, 23.103], [1.622, 9.604, 21.343], [3.372, 0.218, 21.629], [1.619, 6.882, 21.154], [4.824, 8.7, 18.568], [8.769, 6.418, 18.887], [8.624, 8.132, 22.734], [3.343, 4.76, 13.567], [3.371, 9.28, 23.156], [1.619, 1.631, 21.146], [5.121, 2.88, 22.73], [10.374, 9.278, 23.159], [10.37, 6.836, 23.112], [3.557, 9.801, 17.61], [10.372, 5.47, 21.638], [1.663, 1.695, 15.362], [1.621, 2.882, 22.732], [6.874, 0.216, 21.628], [3.371, 5.47, 21.637], [9.774, 3.583, 16.43], [3.395, 5.972, 19.384], [0.919, 7.599, 15.139], [6.745, 2.592, 18.245], [0.144, 4.075, 12.743], [5.314, 6.872, 18.967], [5.055, 1.694, 19.086], [6.872, 4.028, 23.158], [6.936, 5.7, 19.53], [3.275, 6.092, 15.067], [8.816, 3.095, 13.113], [3.383, 0.466, 19.424], [10.372, 4.027, 23.16], [9.585, 6.62, 15.28], [3.37, 4.028, 23.16], [3.459, 1.268, 12.356], [1.702, 5.396, 12.872], [9.174, 1.008, 13.248], [3.418, 8.362, 16.063], [3.396, 4.593, 17.216], [10.294, 4.716, 14.797], [6.31, 9.168, 15.8], [6.746, 0.451, 19.606], [9.345, 5.628, 17.039], [7.478, 4.617, 13.791], [5.422, 7.04, 15.286], [7.605, 6.469, 14.93], [7.696, 9.02, 16.93], [5.495, 6.054, 11.472], [1.578, 2.023, 18.852], [9.343, 5.787, 12.822], [1.901, 6.301, 17.158], [9.193, 8.473, 16.191], [10.594, 9.639, 17.635], [1.798, 0.587, 17.13], [4.327, 4.584, 11.622]]}, "notes_on_the_results": {"known_limit": "Where our DFT code holds a lanthanide's 4f shell in the core, it uses pslibrary's PAW files with an added f projector. That projector was set by agreement with VASP, so a repeat in VASP isn't wholly independent. "}, "run_times": ["melt and quench of 2 cells with the learned potential PET-MAD, 64 runs (165 atoms): 2,125 to 6,753 s each on 4 vCPUs (AMD EPYC, Intel Xeon).", "r²SCAN relaxation in our DFT code, 128 runs (165 atoms): 125 to 867 s each on 16 vCPUs (AMD EPYC, Intel Xeon).", "HSE06 single point in our DFT code, 4 runs (165 atoms): 452 to 1,089 s each on 16 vCPUs (AMD EPYC, Intel Xeon)."]}